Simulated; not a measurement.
{"formula": "HfN", "space_group": "P6_3/mmc", "property": "Bader charges", "method": {"name": "r²SCAN, with Bader's analysis of the density", "program": "our DFT code", "known_error": "In our tests on over 100 crystals, our DFT code's and VASP's mean charges of an element differed by 0.01 e in the median, and by about 0.3 e at most, in perchlorates, where our DFT code's match a calculation with all the electrons."}, "notes": ["A Bader charge is not an oxidation state: in a salt it's usually smaller, and in an alloy it also counts how the atoms share the space.", "Our own script averages the atoms' charges, and gives any maximum of the density on a bond between two like atoms of a non-metal or metalloid to those atoms.", "Electrons between the atoms, as in an electride, count as an atom's unless the density has a maximum there.", "The values leave out spin–orbit coupling."], "caution": "The crystal's structure or ground state is in some doubt; see the notes after the results.", "values": {"mean_charges_e": {"Hf": 1.92, "N": -1.92}, "mean_basin_volumes_Å3": {"Hf": 11.7, "N": 11.5}}, "structure": {"cell": {"a": 3.144, "c": 5.426}, "sites": [["Hf", "2c", "1/3", "2/3", 0.25], ["N", "2a", 0, 0, 0]], "relaxed_in": "r²SCAN", "starting_structure": "a calculated one from the Alexandria database"}, "ground_state": {"method": "r²SCAN", "program": "our DFT code", "energy_above_hull_meV_per_atom": 52, "magnetic_order": "none"}, "notes_on_the_results": {"notes": ["The remaining notes are on the crystal's structure and ground state.", "The crystal lies 52 meV per atom above another structure of this formula, one from OQMD in space group P6_3/mmc too but with its atoms arranged differently.", "Another structure of this formula, a measured one (COD 1539063) in space group Fm-3m, lies 13 meV per atom below the crystal."]}, "run_times": {"this_property": ["Our DFT code, r²SCAN single point with Bader charges (4 atoms, 5,292 k-points): 15 s on 4 vCPUs (AMD EPYC)."]}}